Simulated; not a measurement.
{"formula": "La3Mg2Sb3O14", "space_group": "R-3m", "property": "surface energy and band edges", "of": {"face": "(1 0 -1 1)", "terminations": ["half a plane of O, with O at 0.14 Å beneath it as cut", "half a plane of O, with 3 O at 1.45 Å beneath it as cut"]}, "method": {"name": "r²SCAN on a slab", "program": "dft"}, "notes": ["The cut leaves half of one plane on each side, and a face that ends in a whole plane can have very different values.", "The cut breaks 8.5 La–O (2.38 to 2.63 Å), 4.2 Sb–O (2.01 Å) and 2.1 Mg–O (2.12 Å) bonds per nm², besides 4.2 Mg–O (2.63 Å) contacts, for the two new faces together.", "The slab's two sides differ, so its energy and stress are their means, and any pair of numbers is in the order of the terminations.", "The slab is bare and stoichiometric. A learned potential (PET-OMat) chose its cut.", "The values leave out spin–orbit coupling.", "The remaining notes are on the crystal's structure and ground state.", "The gap in r²SCAN is typically 20 to 30% too narrow, by our tests."], "caution": "Some of these results are doubtful; see the notes after them.", "values": {"mean_surface_energy_J_per_m2": null, "ionisation_energy_eV": null, "electron_affinity_eV": null}, "structure": {"cell": {"a": 7.497, "c": 17.744}, "sites": [["La", "9d", 0.5, 0, 0.5], ["Mg", "3a", 0, 0, 0], ["Mg", "3b", 0, 0, 0.5], ["Sb", "9e", 0.5, 0, 0], ["O", "6c", 0, 0, 0.111], ["O", "18h", 0.1327, 0.8673, 0.687], ["O", "18h", 0.1422, 0.8578, 0.4413]], "relaxed_in": "r²SCAN", "starting_structure": "a calculated one from the Open Quantum Materials Database", "slab": {"atoms": 132, "thickness_A": 18.3, "surface_cell": {"a": 7.33, "b": 12.89, "gamma": 91.5}}}, "ground_state": {"method": "r²SCAN", "program": "dft", "energy_above_hull_meV_per_atom": 7, "magnetic_order": "none"}, "notes_on_the_results": {"notes": ["As cut, the slab has an electric field inside, from a polar cut or from charge that passes between its sides, and it wasn't relaxed. Another termination of this face needn't have one. Such a field tilts a slab's levels, and makes its energy depend on its thickness. So its figures are unreliable, and none is given as a value.", "The remaining notes are on the crystal's structure and ground state.", "The crystal lies 7 meV per atom above another structure of this formula, one from our own calculations in space group Cm."], "on_the_method": {"known_error": "None applies, since it gives no value."}}, "run_times": {"this_property": ["The learned potential PET-OMat, first guess at the structure, which DFT may not use (22 atoms): 9 s on 4 vCPUs (AMD EPYC).", "The learned potential PET-OMat, screening and relaxations of candidate slabs, 6 runs (at most 128 atoms): from 2.3 min (1 face) to 18 min (12 faces) on 16 vCPUs (AMD EPYC), summing to 39 min.", "r²SCAN single point, 28 runs: from 7 s (44 atoms, 24 k-points) to 19 min (176 atoms, 32 k-points, cell with vacuum) on 16 vCPUs, summing to 2.4 h.", "r²SCAN single point, 4 runs (22 atoms): from 34 s (42 k-points) to 57 s (60 k-points) on 4 vCPUs (Intel Xeon), summing to 2.7 min.", "r²SCAN single point, 2 runs (176 atoms, 30 k-points, cell with vacuum): 5.0 to 11 min each on 32 vCPUs.", "r²SCAN relaxation in a fixed cell, 3 runs (cell with vacuum): from 3.5 min (110 atoms, 3 k-points, 18 steps) to 11 min (176 atoms, 15 k-points, 8 steps) on 16 vCPUs, summing to 18 min.", "r²SCAN single point with band energies (22 atoms, 3×3×3 k-mesh, bands at 1 k-point): 15 s on 4 vCPUs (Intel Xeon).", "HSE06 single point with band energies (22 atoms, 3×3×3 k-mesh, bands at 1 k-point): 19 s on 16 vCPUs (AMD EPYC).", "Together these used 62 vCPU-hours.", "These runs were for 10 cuts of its faces together."]}}